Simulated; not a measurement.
{"formula": "La6Si2C", "space_group": "P2_1/c", "property": "electric field gradients and quadrupole couplings", "method": {"name": "r²SCAN", "program": "dft", "known_error": "These runs use the DFT code's usual PAW data, as the ground state did."}, "notes": ["The gradients are for atoms at rest. Vzz is the tensor's principal value of largest size. A coupling is the size of eQVzz/h, for the isotope's tabulated quadrupole moment Q (Stone, IAEA, INDC(NDS)-0833, 2021). A site's number counts its element's sites in the structure's order.", "The gradients are those of the magnetic state, whose order, uneven filling of the orbitals or slight distortion can give a site a gradient or an asymmetry that the structure's symmetry forbids. Where it makes a site's atoms differ, the largest is given. An NQR line leaves out the hyperfine field of that order, which would split it.", "The remaining notes are on the crystal's structure and ground state.", "r²SCAN can give a metal moments that are too large, or that the real one lacks, and can choose the wrong order."], "caution": "Some of these results are doubtful; see the notes after them.", "structure": {"cell": {"a": 6.676, "b": 8.016, "c": 11.963, "beta": 121.92}, "sites": [["La", "4e", 0.1219, 0.0293, 0.2435], ["La", "4e", 0.2014, 0.6941, 0.0555], ["La", "4e", 0.3798, 0.1599, 0.0537], ["Si", "4e", 0.318, 0.1161, 0.7481], ["C", "2a", 0, 0, 0]], "relaxed_in": "r²SCAN", "starting_structure": "a calculated one from the Alexandria database"}, "values": {"sites": {"La1": {"Vzz_1e21_V_per_m2": 11.4, "asymmetry": 0.61, "Vzz_axis": "at 81° to its shortest bond (to C)", "isotope": "139La", "quadrupole_coupling_size_MHz": 56.6, "highest_NQR_line_MHz": 11.7}, "La2": {"Vzz_1e21_V_per_m2": 18.6, "asymmetry": 0.84, "Vzz_axis": "at 73° to its shortest bond (to C)", "isotope": "139La", "quadrupole_coupling_size_MHz": 92.7, "highest_NQR_line_MHz": 18.4}, "La3": {"Vzz_1e21_V_per_m2": 5.21, "asymmetry": 0.54, "Vzz_axis": "at 89° to its shortest bond (to C)", "isotope": "139La", "quadrupole_coupling_size_MHz": 26.0, "highest_NQR_line_MHz": 5.39}, "Si": {"Vzz_1e21_V_per_m2": -1.64, "asymmetry": 0.68}, "C": {"Vzz_1e21_V_per_m2": -0.42, "asymmetry": 0.72}}}, "ground_state": {"method": "r²SCAN", "program": "dft", "energy_above_hull_meV_per_atom": null, "magnetic_order": "ferromagnetic", "kind_of_order_is_decided_in_this_method": false}, "notes_on_the_results": {"notes": ["At Si and C, a coarser mesh of k-points may change the gradient by up to a quarter, or by 0.04 × 10²¹ V/m² where it is small.", "Where the asymmetry is near 1, Vzz's sign and axis say little.", "The remaining notes are on the crystal's structure and ground state.", "The magnetic order is undecided, since a rougher run with opposed spins, which are slight within the atomic spheres, ended near or below parallel spins and wasn't followed up.", "We don't give the energy above the hull, which is in doubt."]}, "run_times": {"this_property": ["r²SCAN single point with electric field gradients (18 atoms, 360 k-points, spin-polarised): 3.5 min on 16 vCPUs (Intel Xeon).", "r²SCAN single point with electric field gradients on a coarser k-mesh as a check (18 atoms, 180 k-points, spin-polarised): 96 s on 16 vCPUs (Intel Xeon).", "Together these used 82 vCPU-minutes."]}}